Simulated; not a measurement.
{"formula": "CsNaF3", "space_group": "C2/m", "property": "effective masses", "method": {"name": "r²SCAN without spin–orbit coupling or phonons, as the bare bands' conductivity masses, averaged over each edge's carriers at 300 K", "program": "The DFT code and BoltzTraP2 26.3.1"}, "notes": ["A carrier's mass is the harmonic mean over directions.", "The distance to the next band is the least at one k-point, among the states within 0.1 eV of the edge.", "A density-of-states mass gives the effective density of states at 300 K, and can lie under the conductivity mass where a band isn't parabolic.", "Values are capped at 50 mₑ. A heavier mass is only rough, and the interpolation's noise can make it far too light.", "Coordinates of k are in the reciprocal axes of the conventional cell.", "The remaining notes are on the crystal's structure and ground state.", "DFT overbinds the F₃⁻ ion. In our test of the free ion, F⁻ and F₂ bind by 1.03 eV in CCSD(T), but by 1.76 in r²SCAN and 1.24 in HSE06. So a crystal that holds it can seem more stable than it is, by about that difference for each ion. In our tests on three salts of Br₃⁻ and I₃⁻, which are measured from the solid halogens, r²SCAN and HSE06 differed by under 0.1 eV, against 0.6 to 0.7 for those of F₃⁻."], "caution": "Some of these results are doubtful; see the notes after them.", "structure": {"cell": {"a": 12.49, "b": 4.569, "c": 7.278, "beta": 110.96}, "sites": [["Cs", "4i", 0.4078, 0, 0.223], ["Na", "4i", 0.1549, 0, 0.4124], ["F", "2a", 0, 0, 0], ["F", "2c", 0, 0, 0.5], ["F", "4i", 0.1478, 0, 0.0857], ["F", "4i", 0.3422, 0, 0.577]], "relaxed_in": "r²SCAN", "starting_structure": "a calculated one from the Alexandria database"}, "values": {"electron_mass_mₑ": "over 50", "electron_masses_by_direction_mₑ": {"normal to the bc plane": 42, "along c": "over 50", "along b": "over 50"}, "electron_density_of_states_mass_mₑ": 32, "effective_density_of_conduction_states_at_300_K_per_cm3": 4.6e+21, "conduction_bottom_at": "zone-boundary point k = (1, 0, −0.5)", "distance_to_the_next_conduction_band_eV": "over 5", "hole_mass_mₑ": 16, "hole_masses_by_direction_mₑ": {"along b": 10, "along a": 12, "normal to the ab plane": "over 50"}, "hole_density_of_states_mass_mₑ": 18, "effective_density_of_valence_states_at_300_K_per_cm3": 1.9e+21, "valence_top_at": "Γ", "distance_to_the_next_valence_band_eV": 0.0}, "ground_state": {"method": "r²SCAN", "program": "dft", "energy_above_hull_meV_per_atom": 74, "magnetic_order": "none"}, "notes_on_the_results": {"notes": ["Electrons, whose edge lies at the zone-boundary point k = (1, 0, −0.5): 42.3 mₑ normal to the bc plane, 440 along c and 560 along b, with a harmonic mean of 110. Their density-of-states mass, with all bands and valleys, is 32.3 mₑ. At the edge's own wavevector, the next band lies 6.66 eV higher. Among the states within 0.1 eV of the edge, that vertical distance falls to about 5.42 eV.", "Holes, whose edge lies at Γ: 10.2 mₑ along b, 12.0 along a and 350 normal to the ab plane, with a harmonic mean of 16.3. Their density-of-states mass, with all bands and valleys, is 18.0 mₑ. At the edge's own wavevector, the next band lies 0.06 eV lower. Among the states within 0.1 eV of the edge, that vertical distance falls to zero.", "The gap of these bands, 1.07 eV, is well under HSE06's with spin–orbit coupling, 2.58, so their edges may be other states than the real ones, or have other shapes.", "The remaining notes are on the crystal's structure and ground state.", "Learned potentials relaxed some other structures of this formula and put them higher, and DFT didn't calculate them, so one may still be lower.", "At its size, the gap in r²SCAN is typically 20 to 40% too narrow, by our tests, and can be under half the real one."], "on_the_method": {"known_error": "We have no test on bands as narrow as its electrons' and holes', whose masses depend strongly on the functional, and whose real carriers often hop as small polarons."}}, "run_times": {"this_property": ["r²SCAN single point with band energies, 2 runs (10 atoms, 50 k-points): 7 s (bands at 10 k-points) and 15 s (bands at 86 k-points) on 4 vCPUs (Intel Xeon).", "r²SCAN single point with band energies, 3 runs (10 atoms, 50 k-points): from 6 s (bands at 296 k-points) to 22 s (bands at 320 k-points) on 16 vCPUs, summing to 37 s.", "BoltzTraP2, band interpolation and Boltzmann transport (10 atoms, 8 bands, 352 irreducible k-points): 7 s on 4 vCPUs (AMD EPYC).", "Together these used 12 vCPU-minutes."]}}